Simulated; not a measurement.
{"formula": "CoPt6Ge", "space_group": "Fmmm", "property": "relaxed structure and formation energy", "method": {"name": "r²SCAN", "program": "our DFT code", "known_error": "On magnetic metals in our tests, it missed measured formation enthalpies by 0.08 eV per atom and volumes by 2% on average. Its competing phases and elements may have used any of our builds. Put on one zero, their energies agreed within 0.13 meV per atom in nine of ten, but about one magnetic run in fifty ended in another state."}, "notes": ["A learned potential took the relaxation's first steps, and DFT finished it. No distortion of lower symmetry was looked for, except any that an order of spins or orbitals brings, so the crystal may be unstable against one.", "The values with spin–orbit coupling rest on a further run, with no atom moved and the spins started along c. All the others leave it out. In our tests on six compounds, our DFT code and VASP differed by 0.01 eV per atom on average in the coupling's effect on the formation energy.", "The hull is built from a list of measured and predicted phases of these elements, in the same method. Most of those were relaxed by a learned potential and then loosely by DFT, which in a few left the potential's cell as it was.", "In our tests the cohesive energies of 22 transition metals missed by 0.4 eV per atom on average, and a compound carries its elements' errors in proportion.", "The states at the Fermi level are averaged over about 0.1 eV.", "A label such as Pt1 counts that element's sites, in the structure's order.", "The formation energy is relative to ferromagnetic fcc Co (lower in r²SCAN than its usual form), fcc Pt and diamond Ge.", "Our list of phases has no other structure of this formula, so none was compared.", "r²SCAN puts the magnetic metals Cr, Fe and Co too low in energy beside many of their compounds, so one that has been made can seem unstable, most of all where that element is among its competing phases. In our tests, the formation energies of CoSb, Co₂P, Zr₂Co, HfCo₂, FeGe, FeSi and Cr₃Si lay about 0.1 to 0.2 eV per atom above measured ones, but those of Pt's alloys with Cr or Fe (CrPt₃, FePt, FePt₃ and Fe₃Pt) lay about as far below.", "r²SCAN can give a metal moments that are too large, or that the real one lacks, and can choose the wrong order."], "values": {"formation_energy_eV_per_atom": -0.12, "energy_above_hull_meV_per_atom": 112, "cohesive_energy_eV_per_atom": 5.46, "band_gap_eV": 0.0, "states_at_fermi_level_per_eV_per_atom": 0.67, "unenhanced_sommerfeld_coefficient_mJ_per_K2_per_mol_of_atoms": 1.57, "density_g_per_cm3": 18.21, "volume_Å3_per_atom": 14.84, "magnetic_order": "antiferromagnetic", "kind_of_order_is_decided_in_this_method": true, "net_moment_μB_per_formula_unit": 0.0, "formation_energy_with_spin_orbit_eV_per_atom": -0.096, "band_gap_with_spin_orbit_eV": 0.0, "states_at_fermi_level_with_spin_orbit_per_eV_per_atom": 0.68, "dimensions_of_bonding": 3, "is_polar": false, "nearest_neighbours_Å": {"Co–Pt": 2.65, "Pt–Ge": 2.65, "Pt–Pt": 2.73}, "neighbours": {"Co": "10 Pt (8 at 2.65 and 2 at 3.00 Å) and 2 Ge at 2.73 Å [cuboctahedron]", "Pt1": "10 Pt (2 at 2.73, 4 at 2.76 and 4 at 2.80 Å), 1 Co at 3.00 Å and 1 Ge at 3.06 Å [cuboctahedron]", "Pt2": "2 Co at 2.65 Å, 2 Ge at 2.65 Å and 8 Pt (7 at 2.73 to 2.80 and 1 at 3.26 Å)", "Ge": "10 Pt (8 at 2.65 and 2 at 3.06 Å) and 2 Co at 2.73 Å [cuboctahedron]"}, "lowest_mixture_of_other_formulas": [{"formula": "Co2Pt7", "space_group": "Fmmm", "share_of_atoms": 0.5, "formation_energy_eV_per_atom": -0.123, "structure_is_by_analogy": true}, {"formula": "Pt2Ge", "space_group": "I4/mmm", "share_of_atoms": 0.375, "formation_energy_eV_per_atom": -0.428, "structure_is_by_analogy": true}, {"formula": "CoPt8", "space_group": "I4/mmm", "share_of_atoms": 0.125, "formation_energy_eV_per_atom": -0.078, "structure_is_from": "OQMD"}], "energy_above_that_mixture_meV_per_atom": 112}, "structure": {"cell": {"a": 5.462, "b": 7.179, "c": 12.111}, "sites": [["Co", "4a", 0, 0, 0], ["Pt", "8i", 0, 0, 0.2474], ["Pt", "16j", 0.25, 0.25, 0.1154], ["Ge", "4b", 0, 0, 0.5]], "relaxed_in": "r²SCAN", "before_relaxation": {"source": "a calculated one from the Alexandria database", "space_group": "Fmmm", "cell": {"a": 5.515, "b": 7.618, "c": 11.53}, "sites": [["Co", "4a", 0, 0, 0], ["Pt", "8i", 0, 0, 0.2434], ["Pt", "16j", 0.25, 0.25, 0.1188], ["Ge", "4b", 0, 0, 0.5]]}}, "run_times": {"relaxation_and_ground_state": ["The learned potential PET-OMat, first guess at the structure, which DFT may not use (8 atoms): 14 s on 4 vCPUs (AMD EPYC).", "Our DFT code, r²SCAN single point, 11 runs (8 atoms): from 11 s (252 k-points, light settings) to 44 s (384 k-points, spin-polarised, light settings) on 4 vCPUs, summing to 4.4 min.", "Our DFT code, r²SCAN single point, 15 runs (spin-polarised): from 9 s to 77 s (both of those: 16 atoms, 180 k-points, light settings) on 16 vCPUs, summing to 6.2 min.", "Our DFT code, r²SCAN relaxation, 4 runs (spin-polarised): from 19 s (8 atoms, 320 k-points, 5 steps) to 41 s (16 atoms, 512 k-points, 5 steps) on 16 vCPUs, summing to 1.7 min.", "Our DFT code, r²SCAN single point with band energies (16 atoms, 512 k-points, bands at 166 k-points, spin-polarised): 65 s on 16 vCPUs (Intel Xeon).", "Our DFT code, r²SCAN single point with density of states (16 atoms, 90 k-points, 720-point k-mesh for the density of states, spin-polarised): 29 s on 16 vCPUs (AMD EPYC).", "Our DFT code, r²SCAN+SOC single point with density of states (16 atoms, 90 k-points, 720-point k-mesh for the density of states): 98 s on 16 vCPUs (AMD EPYC).", "Together these used 3.3 vCPU-hours."]}}